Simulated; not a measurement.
{"formula": "LaAg2IrO6", "space_group": "P2_1/c", "property": "phonon spectrum", "method": {"name": "harmonic phonons by finite displacements in r²SCAN", "program": "Our DFT code for the forces and phonopy 4.13 for the interpolation, with our own scripts for the force constants and sums", "known_error": "In our tests of r²SCAN, 11 of 136 crystals with a measured structure had an imaginary mode, and in 7 crystals whose lowest mode was at 20i to 73i cm⁻¹, VASP's lay within 9 cm⁻¹ of it."}, "notes": ["The force constants are from frozen waves at 8 distinct wavevectors, on a superlattice that is at least 11 Å across. The softest waves were calculated again with more k-points.", "The electrons are smeared by 0.15 eV, which weakens any anomaly that comes from the Fermi surface.", "The zone's boundary is listed only where a wave doubles the cell.", "The k-points can move a metal's low modes far: in our tests a denser mesh raised one by half in one metal, and made a large imaginary one real in another.", "The spectrum is that of this magnetic state, and weak moments that the real metal lacks could hide an instability.", "The dispersion's lines are in the reciprocal axes of the conventional cell, and run from Γ up to the wave that doubles the primitive cell. A point with * is interpolated, which is least sure for the lowest branches, and can make a real mode imaginary.", "A negative frequency is an imaginary one.", "Wavevectors q are in the reciprocal axes of the conventional cell.", "The values leave out spin–orbit coupling.", "The remaining notes are on the crystal's structure and ground state.", "Without a U, r²SCAN can turn an insulating oxide or halide with moments into a metal.", "The magnetic orders were compared without spin–orbit coupling, which is strong on Ir, and can change which is lowest.", "r²SCAN can give a metal moments that are too large, or that the real one lacks, and can choose the wrong order."], "caution": "Some of these results are doubtful; see the notes after them.", "values": {"has_imaginary_modes": true, "most_imaginary_frequency_cm-1": -32, "most_imaginary_at": "q = (1/2, 0, 0)", "highest_frequency_cm-1": 713, "optical_frequencies_at_gamma_cm-1": [33, 50, 54, 59, 65, 66, 66, 80, 80, 90, 92, 101, 101, 107, 113, 127, 131, 133, 136, 146, 148, 155, 157, 163, 175, 225, 240, 241, 260, 266, 268, 319, 323, 331, 351, 358, 362, 373, 376, 383, 385, 393, 400, 410, 416, 517, 519, 525, 533, 542, 549, 552, 565, 572, 575, 654, 713], "frequencies_at_zone_boundary_cm-1": {"q = (1/2, 0, 0)": [-32, 24, 30, 48, 50, 56, 64, 66, 68, 76, 76, 88, 92, 94, 103, 107, 114, 115, 121, 121, 137, 137, 140, 140, 141, 151, 157, 163, 218, 220, 221, 252, 273, 295, 317, 328, 340, 343, 350, 358, 366, 370, 382, 394, 397, 398, 401, 422, 476, 478, 511, 537, 554, 554, 566, 568, 596, 611, 671, 682], "q = (0, 1/2, 1/2)": [10, 10, 34, 34, 57, 57, 63, 63, 66, 66, 77, 77, 105, 105, 114, 114, 118, 118, 128, 128, 137, 137, 144, 144, 150, 150, 151, 151, 220, 220, 236, 236, 274, 274, 327, 327, 343, 343, 358, 358, 369, 369, 387, 387, 398, 398, 403, 403, 487, 487, 521, 521, 544, 544, 580, 580, 605, 605, 672, 672], "q = (0, 1/2, 0)": [11, 11, 42, 42, 58, 58, 68, 68, 74, 74, 83, 83, 92, 92, 106, 106, 116, 116, 122, 122, 133, 133, 142, 142, 151, 151, 164, 164, 221, 221, 237, 237, 277, 277, 322, 322, 346, 346, 351, 351, 377, 377, 382, 382, 395, 395, 408, 408, 504, 504, 517, 517, 546, 546, 578, 578, 585, 585, 675, 675], "q = (1/2, 1/2, 0)": [14, 14, 46, 46, 54, 54, 60, 60, 70, 70, 75, 75, 82, 82, 87, 87, 105, 105, 118, 118, 143, 143, 145, 145, 156, 156, 171, 171, 218, 218, 255, 255, 289, 289, 321, 321, 341, 341, 350, 350, 370, 370, 388, 388, 397, 397, 412, 412, 493, 493, 530, 530, 564, 564, 571, 571, 592, 592, 645, 645], "q = (1/2, 0, 1/2)": [14, 14, 47, 47, 55, 55, 63, 63, 69, 69, 73, 73, 95, 95, 106, 106, 111, 111, 123, 123, 134, 134, 137, 137, 154, 154, 160, 160, 222, 222, 238, 238, 284, 284, 316, 316, 336, 336, 354, 354, 368, 368, 392, 392, 398, 398, 408, 408, 498, 498, 538, 538, 542, 542, 562, 562, 592, 592, 677, 677], "q = (0, 0, 1/2)": [30, 30, 34, 34, 59, 59, 62, 62, 73, 73, 84, 84, 94, 94, 98, 98, 109, 109, 111, 111, 140, 140, 143, 143, 154, 154, 171, 171, 232, 232, 250, 250, 265, 265, 324, 324, 341, 341, 364, 364, 369, 369, 387, 387, 394, 394, 413, 413, 514, 514, 530, 530, 542, 542, 560, 560, 577, 577, 695, 695], "q = (1/2, 1/2, 1/2)": [30, 30, 46, 46, 53, 53, 64, 64, 72, 72, 73, 73, 86, 86, 96, 96, 96, 96, 113, 113, 134, 134, 141, 141, 159, 159, 177, 177, 229, 229, 249, 249, 283, 283, 319, 319, 339, 339, 353, 353, 374, 374, 386, 386, 404, 404, 410, 410, 520, 520, 532, 532, 545, 545, 562, 562, 573, 573, 652, 652]}, "dispersion_cm-1": {"(ζ, 0, 0)": {"ζ = 0": [0, 0, 0, 33, 50, 54, 59, 65, 66, 66, 80, 80, 90, 92, 101, 101, 107, 113, 127, 131, 133, 136, 146, 148, 155, 157, 163, 175, 225, 240, 241, 260, 266, 268, 319, 323, 331, 351, 358, 362, 373, 376, 383, 385, 393, 400, 410, 416, 517, 519, 525, 533, 542, 549, 552, 565, 572, 575, 654, 713], "ζ = 1/4*": [-15, 33, 34, 41, 47, 59, 63, 64, 70, 71, 83, 87, 88, 95, 99, 107, 110, 117, 119, 125, 125, 129, 143, 145, 154, 154, 166, 169, 220, 230, 238, 249, 273, 281, 314, 325, 338, 341, 354, 362, 366, 373, 382, 393, 397, 400, 409, 412, 496, 513, 513, 534, 542, 557, 562, 563, 578, 589, 663, 703], "ζ = 1/2": [-32, 24, 30, 48, 50, 56, 64, 66, 68, 76, 76, 88, 92, 94, 103, 107, 114, 115, 121, 121, 137, 137, 140, 140, 141, 151, 157, 163, 218, 220, 221, 252, 273, 295, 317, 328, 340, 343, 350, 358, 366, 370, 382, 394, 397, 398, 401, 422, 476, 478, 511, 537, 554, 554, 566, 568, 596, 611, 671, 682]}, "(0, ζ, 0)": {"ζ = 0": [0, 0, 0, 33, 50, 54, 59, 65, 66, 66, 80, 80, 90, 92, 101, 101, 107, 113, 127, 131, 133, 136, 146, 148, 155, 157, 163, 175, 225, 240, 241, 260, 266, 268, 319, 323, 331, 351, 358, 362, 373, 376, 383, 385, 393, 400, 410, 416, 517, 519, 525, 533, 542, 549, 552, 565, 572, 575, 654, 713], "ζ = 1/4*": [10, 30, 40, 45, 52, 57, 59, 66, 73, 78, 79, 81, 88, 95, 97, 105, 110, 111, 121, 122, 128, 135, 144, 144, 156, 159, 164, 171, 224, 229, 242, 248, 267, 274, 322, 322, 335, 350, 354, 361, 369, 379, 384, 386, 387, 401, 408, 414, 506, 512, 522, 524, 549, 550, 551, 569, 576, 596, 652, 703], "ζ = 3/8*": [-10, 28, 38, 47, 50, 62, 64, 69, 75, 75, 79, 87, 92, 95, 100, 106, 111, 115, 122, 123, 127, 131, 141, 143, 154, 160, 164, 164, 218, 230, 235, 240, 273, 278, 321, 322, 340, 350, 352, 353, 373, 381, 382, 383, 389, 400, 406, 411, 503, 507, 519, 519, 546, 548, 567, 575, 579, 597, 660, 691], "ζ = 1/2": [11, 11, 42, 42, 58, 58, 68, 68, 74, 74, 83, 83, 92, 92, 106, 106, 116, 116, 122, 122, 133, 133, 142, 142, 151, 151, 164, 164, 221, 221, 237, 237, 277, 277, 322, 322, 346, 346, 351, 351, 377, 377, 382, 382, 395, 395, 408, 408, 504, 504, 517, 517, 546, 546, 578, 578, 585, 585, 675, 675]}, "(0, 0, ζ)": {"ζ = 0": [0, 0, 0, 33, 50, 54, 59, 65, 66, 66, 80, 80, 90, 92, 101, 101, 107, 113, 127, 131, 133, 136, 146, 148, 155, 157, 163, 175, 225, 240, 241, 260, 266, 268, 319, 323, 331, 351, 358, 362, 373, 376, 383, 385, 393, 400, 410, 416, 517, 519, 525, 533, 542, 549, 552, 565, 572, 575, 654, 713], "ζ = 1/4*": [17, 18, 34, 42, 51, 54, 56, 65, 67, 76, 77, 81, 90, 95, 98, 104, 105, 106, 119, 130, 133, 136, 146, 150, 153, 155, 166, 173, 227, 238, 243, 258, 261, 268, 322, 324, 333, 348, 360, 363, 371, 375, 381, 389, 391, 398, 410, 415, 510, 523, 526, 534, 540, 547, 551, 567, 568, 578, 670, 709], "ζ = 1/2": [30, 30, 34, 34, 59, 59, 62, 62, 73, 73, 84, 84, 94, 94, 98, 98, 109, 109, 111, 111, 140, 140, 143, 143, 154, 154, 171, 171, 232, 232, 250, 250, 265, 265, 324, 324, 341, 341, 364, 364, 369, 369, 387, 387, 394, 394, 413, 413, 514, 514, 530, 530, 542, 542, 560, 560, 577, 577, 695, 695]}}, "density_of_states": {"bin_width_cm-1": 40, "percent_of_modes": [5, 13, 13, 13, 3, 4, 4, 2, 8, 10, 4, 0, 4, 7, 6, 0, 2, 1], "percent_imaginary": 0.3}, "mean_frequency_cm-1": null, "zero_point_energy_meV_per_atom": null, "vibrational_entropy_J_per_K_mol_atoms": null, "isochoric_heat_capacity_J_per_K_mol_atoms": null}, "structure": {"cell": {"a": 5.739, "b": 5.719, "c": 9.986, "beta": 124.67}, "sites": [["Ag", "4e", 0.2374, 0.0216, 0.7443], ["La", "2a", 0, 0, 0], ["Ir", "2d", 0.5, 0, 0.5], ["O", "4e", 0.1891, 0.071, 0.2809], ["O", "4e", 0.2449, 0.6474, 0.0377], ["O", "4e", 0.4263, 0.2123, 0.0644]], "relaxed_in": "r²SCAN", "starting_structure": "a calculated one from the Alexandria database"}, "ground_state": {"method": "r²SCAN", "program": "our DFT code", "energy_above_hull_meV_per_atom": 89, "magnetic_order": "antiferromagnetic"}, "notes_on_the_results": {"notes": ["There are imaginary modes at 1 of the 8 wavevectors that were calculated. The lowest calculated mode is 32i cm⁻¹ at q = (1/2, 0, 0). It has 48% of its kinetic energy on Ag, 31% on O and 21% on La. O moves furthest. So in r²SCAN the crystal would distort at 0 K, but that functional can invent such a mode in a magnetic metal. In our test it gave a stable ferromagnet (hcp Co) a mode of about 250i cm⁻¹ in two codes, where PBEsol has a real one at 266 cm⁻¹.", "The sums over the modes don't count as values, since they need every mode to be real. With every imaginary mode, which is 0.3% of all, taken as a real one of the same size, the sums over the zone give a mean frequency of 269 cm⁻¹, a zero-point energy of 50.1 meV per atom, and at 298 K an entropy of 29.0 and a heat capacity of 20.9 J/(K·mol of atoms). The lowest gap in the spectrum runs from 177 to 215 cm⁻¹.", "It's calculated as a metal, without LO–TO splitting, so if the real crystal has a gap, the top of each band of modes may be too low.", "The forces are those of its calculated antiferromagnetic order at 0 K."]}, "run_times": {"this_property": ["Our DFT code, r²SCAN single point, 254 runs (spin-polarised): from 39 s (40 atoms, 96 k-points) to 17 min (80 atoms, 120 k-points) on 16 vCPUs, summing to 24 h.", "phonopy, phonon spectrum and thermal properties from given force constants (20 atoms): 2 s on 4 vCPUs (AMD EPYC).", "phonopy, phonon density of states from given force constants (20 atoms): 1 s on 4 vCPUs (AMD EPYC).", "phonopy, phonon dispersion from given force constants (20 atoms): 1 s on 4 vCPUs (AMD EPYC).", "Together these used 381 vCPU-hours."]}}